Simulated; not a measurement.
{"formula": "LiZrSbS4", "space_group": "Imma", "property": "effective masses", "method": {"name": "r²SCAN without spin–orbit coupling or phonons, as the bare bands' conductivity masses, averaged over each edge's carriers at 300 K", "program": "The DFT code and BoltzTraP2 26.3.1", "known_error": "In our tests against HSE06 with spin–orbit coupling, r²SCAN's mean masses were 8% off for the electrons of 12 semiconductors and 13% off for the holes of nine, which were mostly too light."}, "notes": ["A carrier's mass is the harmonic mean over directions.", "The distance to the next band is the least at one k-point, among the states within 0.1 eV of the edge.", "Coordinates of k are in the reciprocal axes of the conventional cell."], "caution": "The crystal's structure or ground state is in some doubt; see the notes after the results.", "structure": {"cell": {"a": 7.527, "b": 7.728, "c": 11.105}, "sites": [["Li", "4e", 0, 0.25, 0.6262], ["Zr", "4c", 0.25, 0.25, 0.25], ["Sb", "4a", 0, 0, 0], ["S", "8h", 0, 0.0192, 0.2435], ["S", "8i", 0.2485, 0.25, 0.4803]], "relaxed_in": "r²SCAN", "starting_structure": "a calculated one from the Alexandria database"}, "values": {"electron_mass_mₑ": 0.72, "electron_masses_by_direction_mₑ": {"along a": 0.33, "along b": 0.98, "along c": 11}, "electron_density_of_states_mass_mₑ": 1.3, "effective_density_of_conduction_states_at_300_K_per_cm3": 3.8e+19, "conduction_bottom_at": "Γ", "distance_to_the_next_conduction_band_eV": 0.5, "hole_mass_mₑ": 0.36, "hole_masses_by_direction_mₑ": {"along c": 0.24, "along a": 0.41, "along b": 0.6}, "hole_density_of_states_mass_mₑ": 0.41, "effective_density_of_valence_states_at_300_K_per_cm3": 6.6e+18, "valence_top_at": "zone-boundary point k = (0, 0, 1)", "distance_to_the_next_valence_band_eV": 0.11}, "ground_state": {"method": "r²SCAN", "program": "dft", "energy_above_hull_meV_per_atom": 7, "magnetic_order": "none"}, "notes_on_the_results": {"notes": ["The remaining notes are on the crystal's structure and ground state.", "Without spin–orbit coupling, a narrow gap in r²SCAN of a compound of Sb, Te, Hg or Tl can be too wide as well as too narrow."]}, "run_times": {"this_property": ["r²SCAN single point with band energies, 6 runs (14 atoms, 72 k-points): from 7 s (bands at 38 k-points) to 35 s (bands at 320 k-points) on 16 vCPUs (Intel Xeon), summing to 2.4 min.", "BoltzTraP2, band interpolation and Boltzmann transport (14 atoms, 3 bands, 695 irreducible k-points): 18 s on 4 vCPUs (Intel Xeon).", "Together these used 40 vCPU-minutes."]}}